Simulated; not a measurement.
{"formula": "Cu2SbF8", "space_group": "C2/m", "property": "magnetocrystalline anisotropy and orbital moments", "method": {"name": "r²SCAN with spin–orbit coupling, by second variation with a local stand-in for r²SCAN's exchange–correlation kernel in the spins' response", "program": "dft", "known_error": "On 20 ferromagnetic metals in our tests, given their measured structures and orders, it had the measured easy direction for 15 and the anisotropy constant within a factor of two for 10, but another order can reverse its sign."}, "notes": ["These values belong to the calculated collinear order, which may well not be the real one, and another order would have others.", "The finest k-mesh has 2,000 points, with 88 empty bands and a smearing of 0.1 eV.", "An element's sites are numbered as they come in the structure.", "The remaining notes are on the crystal's structure and ground state.", "r²SCAN+U can choose the wrong magnetic order, or give one to a crystal that really has none."], "caution": "The crystal's structure or ground state is in some doubt; see the notes after the results.", "values": {"anisotropy_constant_MJ_per_m3": null}, "structure": {"cell": {"a": 9.246, "b": 7.424, "c": 4.219, "beta": 90.34}, "sites": [["Cu", "4i", 0.3874, 0, 0.7466], ["Sb", "2a", 0, 0, 0], ["F", "4i", 0.1704, 0, 0.7426], ["F", "4i", 0.3998, 0, 0.2491], ["F", "8j", 0.089, 0.1833, 0.2428]], "relaxed_in": "r²SCAN+U (U = 3 eV on Cu)", "starting_structure": "a calculated one from the Alexandria database"}, "ground_state": {"method": "r²SCAN+U", "program": "dft", "energy_above_hull_meV_per_atom": 97, "magnetic_order": "ferromagnetic", "kind_of_order_is_decided_in_this_method": false}, "notes_on_the_results": {"notes": ["None of the figures below is given as a value, since it is an oxide or a halide that comes out as a metal, which is often false and then spoils the anisotropy.", "Spin–orbit coupling is added to the collinear state by second variation. In r²SCAN the spin moments within atomic spheres are Cu 0.43, F2 0.07 μB. This calculation leaves out the U, so its moments and gap differ from the ground state's. The net spin moment gives μ₀M = 0.08 T.", "The easiest direction comes out as [−0.97 0 1]. Spins along [0.22 0 1] cost 0.002 meV per magnetic atom more, and along b, the hardest, 0.585. The barrier between the first two is K = 0.004 MJ/m³, to within about 0.005 from the k-points and their smearing.", "Orbital moments within atomic spheres, in second variation, with the spins along [−0.97 0 1] and then along [0.22 0 1], and positive where parallel to the atom's spin: Cu 0.030 and 0.031 μB.", "The remaining notes are on the crystal's structure and ground state.", "The magnetic order is undecided, since the lowest states are too close to rank with confidence.", "The ground state's Fermi level lies about 0.5 eV above a gap of about 1.3 eV, with 1 electron between them for every 11 atoms.", "The crystal comes out as a metal with its U, which suits insulators: a U favours moments, and an order of charges or orbitals that would open a gap can be missed."]}, "run_times": {"this_property": ["r²SCAN single point with force-theorem magnetic anisotropy, 2 runs (11 atoms, 250 k-points, spin-polarised): 37 s and 2.0 min (2,000-point k-mesh for the non-self-consistent bands) on 16 vCPUs (AMD EPYC).", "pymatgen, Ewald sums of magnetic dipoles: 1 s on 4 vCPUs (AMD EPYC).", "Together these used 42 vCPU-minutes."]}}